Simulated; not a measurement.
{"formula": "K3Ac2ScS6", "space_group": "C2/m", "property": "effective masses", "method": {"name": "r²SCAN+rVV10 without spin–orbit coupling or phonons, as the bare bands' conductivity masses, averaged over each edge's carriers at 300 K", "program": "The DFT code and BoltzTraP2 26.3.1", "known_error": "In our tests against HSE06 with spin–orbit coupling, r²SCAN's mean masses were 8% off for the electrons of 12 semiconductors and 13% off for the holes of nine, which were mostly too light."}, "notes": ["A carrier's mass is the harmonic mean over directions.", "The distance to the next band is the least at one k-point, among the states within 0.1 eV of the edge.", "Spin–orbit coupling on its heavy atoms can change the masses markedly.", "Coordinates of k are in the reciprocal axes of the conventional cell.", "The remaining notes are on the crystal's structure and ground state.", "The gap in r²SCAN+rVV10 is typically 20 to 30% too narrow, by our tests."], "values": {"electron_mass_mₑ": 0.75, "electron_masses_by_direction_mₑ": {"along b": 0.62, "at 10° from [101]": 0.69, "at 7° from [10−1]": 1.1}, "electron_density_of_states_mass_mₑ": 1.1, "effective_density_of_conduction_states_at_300_K_per_cm3": 2.8e+19, "conduction_bottom_at": "zone-boundary point k = (0, 1, 0)", "distance_to_the_next_conduction_band_eV": 0.3, "hole_mass_mₑ": 2.4, "hole_masses_by_direction_mₑ": {"along a": 1.9, "along b": 1.9, "normal to the ab plane": 5.1}, "hole_density_of_states_mass_mₑ": 3.6, "effective_density_of_valence_states_at_300_K_per_cm3": 1.7e+20, "valence_top_at": "Γ", "distance_to_the_next_valence_band_eV": 0.0}, "structure": {"cell": {"a": 7.307, "b": 12.66, "c": 7.684, "beta": 108.58}, "sites": [["K", "2a", 0, 0, 0], ["K", "4g", 0, 0.3327, 0], ["Sc", "2d", 0, 0.5, 0.5], ["Ac", "4h", 0, 0.1665, 0.5], ["S", "4i", 0.2679, 0, 0.7072], ["S", "8j", 0.2209, 0.3488, 0.7089]], "relaxed_in": "r²SCAN+rVV10", "starting_structure": "a calculated one from the Alexandria database"}, "ground_state": {"method": "r²SCAN+rVV10", "program": "dft", "energy_above_hull_meV_per_atom": 43, "magnetic_order": "none"}, "run_times": {"this_property": ["r²SCAN+rVV10 single point with band energies, 6 runs (12 atoms, 30 k-points): from 13 s (bands at 259 k-points) to 39 s (bands at 320 k-points) on 16 vCPUs, summing to 2.1 min.", "BoltzTraP2, band interpolation and Boltzmann transport (12 atoms, 9 bands, 695 irreducible k-points): 35 s on 4 vCPUs (AMD EPYC).", "Together these used 35 vCPU-minutes."]}}